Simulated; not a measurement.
{"formula": "Ba2BiInSe5", "space_group": "Cmc2_1", "property": "point defect", "of": {"defect": "Bi vacancy"}, "method": {"name": "r²SCAN+rVV10 supercell at one k-point, searched from several starting structures in PBEsol, corrected for its size, and set against HSE06's band edges", "program": "VASP 6.6.1, with our DFT code for the band edges and the permittivity, and pydefect 0.10.1 for the correction", "known_error": "This sort of defect wasn't checked systematically, but donors' levels deeper than 0.1 eV were 0.4 eV from measured ones on average, and anion vacancies' 0.6 eV, and localised holes were up to 0.8 eV too deep; formation energies were 0.5 eV off for Schottky and Frenkel pairs, nearly all in halides, and a like calculation of neutral oxygen vacancies was 0.8 eV off."}, "notes": ["Charges from +3 to −3 were calculated, in a supercell of 54 atoms whose images lie 11.5 Å apart. There, at one mean-value k-point, away from Γ, VASP relaxed 49 defect structures with PBEsol, and then, with r²SCAN+rVV10, the best at each charge that the defect held. A relaxation stops, often at its first step in the second functional, once it is predicted to gain under 4 meV more in the first or 8 meV in the second, and that gain is counted. One that runs out of steps may have up to 50 meV left. The size correction (after Kumagai and Oba) uses a static permittivity of 16 to 37 by axis."], "caution": "Some of these results are doubtful; see the notes after them.", "values": {"host_band_gap_eV": 1.78, "stable_charges": [3, 1, -2, -3], "further_charges_may_be_stable": true, "transition_levels": [{"charges": "+3/+1", "above_valence_band_eV": 0.11, "below_conduction_band_eV": 1.67}, {"charges": "+1/-2", "above_valence_band_eV": 0.86, "below_conduction_band_eV": 0.92}, {"charges": "-2/-3", "above_valence_band_eV": 0.93, "below_conduction_band_eV": 0.85, "kind": "hole localised at the defect"}], "formation_energy_with_fermi_level_at_valence_band_top_eV": {"+3": 0.66, "+1": 0.88, "-1": 2.62, "-2": 3.46, "-3": 4.39}, "formation_energy_with_fermi_level_in_mid_gap_eV": 1.68, "growth_for_these_energies": {"favours_the_defect": "most", "chemical_potentials_from_elements_at_0_K_eV": {"Bi": -1.25}, "in_equilibrium_with": ["solid BaSe from the Materials Project", "solid Ba₂In₂Se₅ from the Materials Project", "solid BaSe₃ from the Materials Project"]}, "opposite_growth": {"chemical_potentials_from_elements_at_0_K_eV": {"Bi": 0.0}, "in_equilibrium_with": ["elemental Bi"], "adds_to_formation_energy_eV": 1.25}, "unpaired_electrons": {"+3": 0, "+1": 0, "-2": 1, "-3": 0}, "capture_of_a_carrier": {"charge_before": -2, "captures": "electron", "zero_phonon_line_eV": 0.85, "relaxation_energy_eV": 0.7, "mean_phonon_energy_meV": 11, "huang_rhys_factor": 65.1, "classical_barrier_to_nonradiative_capture_eV": 0.01, "emission_peak_if_radiative_eV": null, "emission_width_at_300_K_eV": null}}, "structure": {"cell": {"a": 4.325, "b": 19.093, "c": 13.23}, "sites": [["Ba", "4a", 0, 0.1134, 0], ["Ba", "4a", 0, 0.129, 0.3735], ["Bi", "4a", 0, 0.2163, 0.6632], ["In", "4a", 0, 0.442, 0.2438], ["Se", "4a", 0, 0.045, 0.6322], ["Se", "4a", 0, 0.2847, 0.0177], ["Se", "4a", 0, 0.3125, 0.32], ["Se", "4a", 0, 0.3585, 0.6843], ["Se", "4a", 0, 0.4957, 0.914]], "relaxed_in": "r²SCAN+rVV10", "starting_structure": "a measured one from the Crystallography Open Database"}, "ground_state": {"method": "r²SCAN+rVV10", "program": "our DFT code", "energy_above_hull_meV_per_atom": 0, "magnetic_order": "none"}, "notes_on_the_results": {"notes": ["Aligned by the mean electrostatic potential, HSE06's valence-band top lies 0.20 eV below r²SCAN+rVV10's, and its conduction-band bottom 0.18 eV above r²SCAN+rVV10's, whose gap is 1.40 eV with the supercell's settings. These values leave out spin–orbit coupling, which narrows the ground state's gap by 0.10 eV. Unless it is said below, a deep level stays put while those edges move, so its depth changes by that edge's shift.", "The level (+3/+1) takes more than one electron at once, and there the charge +2 lies at most 0.11 eV higher (which is what a free hole adds to the charge of +1), so the size of any negative U isn't known. The level (+1/−2) is where those two charges cross, but the charge 0 may be stable between them, since its hole might trap itself in so polar a crystal, and no distortion that would trap it was calculated. The charge of +1 may not be stable at all, since the state at a charge of 0 may lie lower. At the level (−2/−3) the hole is localised on a single Se (one with 4 Ba and 1 In neighbours). Its energy is taken from the orbital that it empties, in the distorted cell with that orbital filled, since r²SCAN would spread it out, and moves with the valence-band top from r²SCAN to HSE06.", "At a charge of −3, its 6 nearest Se (at first 2.73 to 3.30 Å away) move by 0.1 to 0.6 Å outwards. At a charge of +1, one Se atom nearby moves 2.6 Å, into the empty site, and then has 3 Se at 2.44 to 2.90 Å. At a charge of +3, one Se atom nearby moves 3.2 Å, into the empty site, and then has 4 Se at 2.38 to 2.87 Å. At a charge of −2 the defect has the localised hole. 76% of its orbital is on one Se. The Se's bond to In, of 2.84 Å, lengthens by 1.12 Å, and its 4 bonds to Ba, of 3.20 to 3.24 Å, lengthen by 0.06 Å. The Se moves 0.64 Å relative to those neighbours.", "At a charge of −1 it or the atoms near it can rearrange, but the best such structure that was found misses being stable by 0.01 eV where it comes nearest: one Se atom nearby moves 1.5 Å towards the site, and then has 1 Se at 2.39 Å and 1 In at 2.70 Å.", "At a charge of −2 the defect can capture an electron from the conduction-band bottom, which frees 0.85 eV. The atoms then move, by 9.2 amu^½ Å in mass-weighted distance, and give 0.70 eV to phonons, so the emission peaks at 0.15 eV. Of that relaxation, 0.22 eV is the correction for the cell's size, mostly for the ions' polarisation beyond it. The motion and its forces are only those within the cell. By the forces that set off that motion, the phonons' mean energy is 11 meV, and so the Huang–Rhys factor is 65. That makes the band 0.21 eV wide at half its height in the cold, and 0.45 eV at 300 K. The two states' parabolas cross 0.01 eV up, which is the classical barrier to capture without light. Any error in HSE06's gap passes into these energies. Stiff modes rule the phonons' mean energy, so the Huang–Rhys factor is a lower bound. By these energies so much of what the capture frees goes to phonons that it would hardly give light, so its peak and width are only for information. In our tests in GaN, this method's emission peaks were 0.15 to 0.9 eV too low.", "At a charge of +1 and −1 at least one starting structure didn't settle, or rearranged the whole cell, and is left out. At a charge of −1 or above, the vacancy's holes can bond the anions around it in many ways. So further starting structures brought those anions together, or moved one towards the empty site. The most promising new structures, if any, were also relaxed in r²SCAN+rVV10, and count where it finds them clearly lower. A still lower one isn't ruled out. That near the valence-band top, and at so high a charge, (+3/+1) may not lie in the gap at all, given the error of the correction for the cell's size.", "These further numbers aren't settled. A state at a charge of 0 isn't counted, since this method can't put a further, loosely held hole on the same footing as the trapped first one. If it is counted, then by r²SCAN+rVV10's own states, at +3, +2, +1, 0, −1, −2 and −3, without the trapped one, the metastable (0/−1) lies 0.40 eV above the valence-band top, and (+1/−1) lies 0.87 eV above the valence-band top.", "With the Fermi level less than 0.32 eV below the conduction-band bottom its energy is below zero, so it would form until it had pushed the Fermi level back.", "The level (+3/+1) lies inside r²SCAN's own valence band, and would leave the gap if it moved with that edge to HSE06's. At a charge of +1 and +3 it has in effect become Se on Bi's site beside a vacancy of Se. No barrier to that change was calculated, so a plain vacancy may persist, with other levels. Only the nearest neighbours are listed, so longer bonds may be left out.", "The remaining notes are on the crystal's structure and ground state.", "Spin–orbit coupling narrows the gap in r²SCAN+rVV10 little, if at all. In our tests on such compounds of Pb, Bi or Po, that gap was typically 20 to 30% narrower than HSE06's, which may itself be too wide."]}, "run_times": {"this_property": ["Our DFT code, r²SCAN single point, 2 runs (18 atoms): 53 s (20 k-points) and 2.5 min (80 k-points) on 4 vCPUs (Intel Xeon).", "Our DFT code, r²SCAN single point with band energies (18 atoms, 20 k-points, bands at 48 k-points): 37 s on 16 vCPUs (AMD EPYC).", "Our DFT code, r²SCAN single point with band energies, 3 runs (18 atoms): from 70 s (20 k-points, bands at 6 k-points) to 82 s (60 k-points, bands at 4 k-points) on 4 vCPUs (Intel Xeon), summing to 3.9 min.", "Our DFT code, HSE06 single point with band energies (18 atoms, 24 k-points, bands at 1 k-point): 3.5 min on 32 vCPUs (AMD EPYC).", "Our DFT code, r²SCAN DFPT Γ-point phonons, permittivity and Born charges with their ground state (18 atoms, 40 k-points, further k-points of its own for the field's response): 18 min on 4 vCPUs (Intel Xeon 6975P-C).", "pydefect, finite-size charge corrections, 65 runs: 2 to 6 s each on 4 vCPUs, summing to 3.2 min.", "Its runs, timed or not, include those on the perfect crystal, and any on an element, but not those behind its hull of competing phases."]}}